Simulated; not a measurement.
{"formula": "MnGeO3", "space_group": "C2/c", "property": "orbital make-up of the electronic states", "method": {"name": "r²SCAN+U (U = 1.7 eV on Mn), with Löwdin's projections of the states", "program": "our DFT code", "known_error": "In our tests on eleven compounds of Cr to Ni, VASP's U, which acts on other orbitals than our DFT code's, gave the d states 1 to 9 points more of the valence edge, in one made the lowest empty state another band's, and moved the d states' centre up by up to 0.4 eV and the anion's p down by up to 0.6 in the five where those were compared, while another choice of orbitals often changes a share by 10 to 60% of itself."}, "notes": ["Our DFT code projects the states on free atoms' orbitals, made orthogonal by Löwdin's method, and our own script averages over energy, so counts and shares are approximate.", "A shell's centre is the mean energy of the middle 80% of its filled states, over all its element's atoms, and its marks are the means around their 10% and 90% points. Its count includes its share of the bonds, so a formally empty shell has one too.", "What a shell has below the lowest energy that is counted, as in the 2s bands of N, O and F, is left out, so its count can be short.", "Energies are from the valence-band top, and states are counted down to −12 eV, or −17 for Ge 4s. A shell may have gaps between its marks, so its centre is a mean and needn't be a level. Weight in a distant band can pull a mark far out, and the centre too.", "The U lowers the filled states of the shell that it acts on and raises the empty ones, so these figures depend on its size.", "The shares of the highest filled and the lowest empty state are means over any states that are degenerate with them. Those within 0.3 eV can differ, since a flatter band nearby can outweigh that state.", "The remaining notes are on the crystal's structure and ground state.", "In our tests on oxides of divalent Mn or Ni, the gap in r²SCAN with a U was mostly too narrow, by up to 1.8 eV.", "r²SCAN+U can choose the wrong magnetic order, or give one to a crystal that really has none."], "caution": "Some of these results are doubtful; see the notes after them.", "structure": {"cell": {"a": 9.943, "b": 9.283, "c": 5.272, "beta": 101.59}, "sites": [["Mn", "4e", 0, 0.0954, 0.25], ["Mn", "4e", 0, 0.7238, 0.25], ["Ge", "8f", 0.2018, 0.4082, 0.2823], ["O", "8f", 0.1194, 0.0918, 0.6421], ["O", "8f", 0.1198, 0.2617, 0.1233], ["O", "8f", 0.1434, 0.4376, 0.5807]], "relaxed_in": "r²SCAN+U (U = 1.7 eV on Mn)", "starting_structure": "a calculated one from the Materials Project"}, "values": {"filled_shells": {"Mn 3d": {"electrons_per_atom": 5.2, "centre_eV": -2.48, "lower_mark_eV": -5.0, "upper_mark_eV": -0.4}, "Ge 4s": {"electrons_per_atom": 0.5, "centre_eV": -8.95, "lower_mark_eV": -9.9, "upper_mark_eV": -6.2}, "Ge 4p": {"electrons_per_atom": 1.0, "centre_eV": -5.86, "lower_mark_eV": -7.5, "upper_mark_eV": -3.2}, "O 2p": {"electrons_per_atom": 5.1, "centre_eV": -4.24, "lower_mark_eV": -7.3, "upper_mark_eV": -1.9}}, "shares_within_0.3_eV_of_the_valence_band_top_percent": {"Mn 3d": 55, "O 2p": 40, "Ge 4p": 2, "the rest": 4}, "shares_within_0.3_eV_of_the_conduction_band_bottom_percent": {"Ge 4s": 28, "O 2p": 12, "Ge 4p": 1, "Mn 3d": 1, "the rest": 57}, "shares_of_the_highest_filled_state_percent": {"Mn 3d": 52, "O 2p": 44, "Ge 4p": 1, "the rest": 3}, "shares_of_the_lowest_empty_state_percent": {"Ge 4s": 28, "O 2p": 9, "Mn 3d": 1, "Ge 4p": 1, "the rest": 61}}, "ground_state": {"method": "r²SCAN+U", "program": "our DFT code", "energy_above_hull_meV_per_atom": 0, "magnetic_order": "antiferromagnetic"}, "notes_on_the_results": {"notes": ["The rest of the states lies in shells that aren't named, such as most elements' outer s, or in no orbital, as between the atoms. At the conduction-band bottom it is so large that the named shells are a poor description. Most metals' empty p shells aren't projected on, so their neighbours' counts and shares take in part of that weight."]}, "run_times": {"this_property": ["Our DFT code, r²SCAN+U single point with density of states (20 atoms, 80 k-points, 891-point k-mesh for the density of states, spin-polarised): 2.2 min on 16 vCPUs (AMD EPYC)."]}}